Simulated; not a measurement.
{"formula": "GdMg3", "space_group": "Fm-3m", "property": "Mössbauer parameters", "of": {"nucleus": "155Gd"}, "method": {"name": "r²SCAN", "program": "dft", "known_error": "In our tests its isomer shifts missed 17 measured ones by 0.02 mm/s on average, of a range of 0.7."}, "notes": ["The parameters are for atoms at rest. Velocities are for the γ ray of 86.5 keV. The coupling is eQVzz, for the ground level's tabulated quadrupole moment Q of +1270 mb (Stone, IAEA, INDC(NDS)-0833, 2021).", "The isomer shift is against a source in SmPd₃, from the density at the nucleus by a straight line that is fitted to the measured shifts of 17 sites. Thirteen of those sites are in closely related silicides, and none is in an oxide. In our tests on three metals, Vzz was 0.4 to 1.6 times the measured one.", "Spin–orbit coupling is left out, which can move the gradients at and beside Gd. In our tests it moved some heavy elements' by next to nothing, and Bi's in Bi₂Se₃ by over half.", "The gradients are those of the magnetic state, whose order, uneven filling of the orbitals or slight distortion can give a site a gradient or an asymmetry that the structure's symmetry forbids.", "The remaining notes are on the crystal's structure and ground state.", "A real form can lie above another if it is made at high pressure or temperature. DFT can also misrank two forms, as r²SCAN puts rutile above anatase, and hcp Co above bcc.", "r²SCAN can choose the wrong magnetic order in a metal."], "caution": "The crystal's structure or ground state is in some doubt; see the notes after the results.", "structure": {"cell": {"a": 7.333}, "sites": [["Gd", "4a", 0, 0, 0], ["Mg", "4b", 0.5, 0.5, 0.5], ["Mg", "8c", 0.25, 0.25, 0.25]], "relaxed_in": "r²SCAN", "starting_structure": "a measured one from the Crystallography Open Database"}, "values": {"sites": {"Gd": {"isomer_shift_mm_per_s": 0.42, "quadrupole_coupling_mm_per_s": -0.94, "Vzz_1e21_V_per_m2": -2.13, "asymmetry": 0, "Vzz_axis": "along ⟨111⟩ (towards a neighbouring Mg)"}}}, "ground_state": {"method": "r²SCAN", "program": "dft", "energy_above_hull_meV_per_atom": 17, "magnetic_order": "antiferromagnetic"}, "notes_on_the_results": {"notes": ["No hyperfine field is given, since in our tests at Eu and Gd its contact part was 3 to 8 times the whole measured field.", "The structure's symmetry would allow no gradient at Gd, but the magnetic order, or a distortion too slight to be shown, breaks that symmetry.", "The remaining notes are on the crystal's structure and ground state.", "The crystal lies 17 meV per atom above another structure of this formula, one built by analogy with a form of TmMg₃, in space group Pm-3m.", "In its magnetic order, a distortion strains the crystal by up to 0.3%, which is averaged out in the structure that is given."]}, "run_times": {"this_property": ["r²SCAN single point with electric field gradients, 2 runs (8 atoms, spin-polarised): 19 s (864 k-points) and 29 s (2,048 k-points) on 16 vCPUs (AMD EPYC)."]}}